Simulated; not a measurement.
{"formula": "La3LuBeS7", "space_group": "P6_3", "property": "relaxed structure and formation energy", "method": {"name": "r²SCAN", "program": "dft", "known_error": "On compounds other than oxides and halides in our tests, it missed measured formation enthalpies by 0.06 eV per atom and volumes by 1.6% on average. Its competing phases and elements may have used any of our builds. Put on one zero, their energies agreed within 0.13 meV per atom in nine of ten, but about one magnetic run in fifty ended in another state."}, "notes": ["A learned potential took the relaxation's first steps, and DFT finished it. No distortion of lower symmetry was looked for, except any that an order of spins or orbitals brings, so the crystal may be unstable against one.", "The hull is built from a list of measured and predicted phases of these elements, in the same method. Most of those were relaxed by a learned potential and then loosely by DFT, which in a few left the potential's cell as it was.", "A label such as S1 counts that element's sites, in the structure's order.", "Our list of phases has no other structure of this formula, so none was compared.", "The gap in r²SCAN is typically 20 to 30% too narrow, by our tests."], "structure": {"cell": {"a": 10.272, "c": 6.22}, "sites": [["La", "6c", 0.1397, 0.3968, 0], ["Lu", "2a", 0, 0, 0.2971], ["Be", "2b", "1/3", "2/3", 0.4118], ["S", "2b", "1/3", "2/3", 0.7585], ["S", "6c", 0.085, 0.2364, 0.5492], ["S", "6c", 0.1151, 0.5944, 0.2806]], "relaxed_in": "r²SCAN", "before_relaxation": {"source": "a calculated one from the Materials Project", "space_group": "P6_3", "cell": {"a": 10.301, "c": 6.189}, "sites": [["La", "6c", 0.1368, 0.3961, 0], ["Lu", "2a", 0, 0, 0.269], ["Be", "2b", "1/3", "2/3", 0.4112], ["S", "2b", "1/3", "2/3", 0.7596], ["S", "6c", 0.0806, 0.2366, 0.5205], ["S", "6c", 0.1161, 0.5965, 0.2791]]}}, "values": {"formation_energy_eV_per_atom": -2.181, "energy_above_hull_meV_per_atom": 95, "cohesive_energy_eV_per_atom": 5.56, "band_gap_eV": 1.78, "gap_is_direct": false, "least_direct_gap_eV": 1.83, "density_g_per_cm3": 4.82, "volume_Å3_per_atom": 23.68, "magnetic_order": "none", "dimensions_of_bonding": 3, "is_polar": true, "nearest_neighbours_Å": {"Be–S": 2.14, "Lu–S": 2.63, "La–S": 2.78}, "neighbours": {"La": "8 S (7 at 2.78 to 3.16 and 1 at 3.71 Å) and 1 Be at 3.56 Å", "Lu": "6 S (3 at 2.63 and 3 at 2.64 Å) and 2 Lu at 3.11 Å [LuS₆ octahedron]", "Be": "4 S (3 at 2.14 and 1 at 2.16 Å) [BeS₄ tetrahedron, angles 106 to 112°]", "S1": "1 Be at 2.16 Å and 3 La at 2.90 Å", "S2": "2 Lu at 2.63 and 2.64 Å (72° apart) and 4 La (3 at 3.12 to 3.16 and 1 at 3.71 Å)", "S3": "1 Be at 2.14 Å and 3 La (1 at 2.78, 1 at 2.94 and 1 at 2.99 Å)"}, "shortest_distances_of_other_pairs_Å": {"La–Lu": 3.8}, "lowest_mixture_of_other_formulas": [{"formula": "La3LuS6", "space_group": "Pnnm", "share_of_atoms": 0.833, "formation_energy_eV_per_atom": -2.486, "structure_is_by_analogy": true}, {"formula": "BeS", "space_group": "F-43m", "share_of_atoms": 0.167, "formation_energy_eV_per_atom": -1.222, "structure_is_from": "the Materials Project"}], "energy_above_that_mixture_meV_per_atom": 95}, "notes_on_the_results": {"notes": ["Through its 8 S, La shares faces with 2 La and 2 Lu, edges with 4 La and 1 Be, and corners with 6 La, 2 Lu and 2 Be. Through its 6 S, Lu shares faces with 6 La and 2 Lu, and corners with 6 La. Through its 4 S, Be shares edges with 3 La, and corners with 6 La.", "The formation energy is relative to double hcp La, hcp Lu (ferromagnetic in r²SCAN, unlike the real metal; the moments lower that metal by about 25 meV per Lu atom), hcp Be and orthorhombic S₈.", "No moments survive from a start with parallel spins.", "The band gap is indirect, from a point near k = (0, 0, 0.05) to K. The least direct gap lies at Γ. Here k is in the reciprocal axes of the conventional cell."]}, "run_times": {"relaxation_and_ground_state": ["The learned potential PET-MAD, first guess at the structure, which DFT may not use (24 atoms): 17 s on 4 vCPUs (AMD EPYC).", "r²SCAN single point (24 atoms, 36 k-points, spin-polarised): 61 s on 4 vCPUs (AMD EPYC).", "r²SCAN single point (24 atoms, 96 k-points): 15 s on 16 vCPUs (AMD EPYC).", "r²SCAN relaxation (24 atoms, 36 k-points, 6 steps): 17 s on 16 vCPUs (AMD EPYC).", "r²SCAN single point with band energies, 2 runs (24 atoms, 36 k-points): 23 s (bands at 18 k-points) and 32 s (bands at 36 k-points) on 16 vCPUs (AMD EPYC).", "Together these used 28 vCPU-minutes."]}}